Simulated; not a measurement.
{"formula": "Pd3GaAs", "space_group": "Pmc2_1", "property": "band gap", "method": {"name": "HSE06, without phonons or spin–orbit coupling", "program": "dft", "known_error": "In our tests HSE06 closed several narrow gaps, of up to 0.3 eV, and an optical one of 0.75 eV. A zero can also be false where the real crystal has a lower symmetry."}, "structure": {"cell": {"a": 4.065, "b": 7.433, "c": 5.692}, "sites": [["Pd", "2a", 0, 0.0608, 0], ["Pd", "2a", 0, 0.3109, 0.3848], ["Pd", "2b", 0.5, 0.194, 0.7003], ["Ga", "2b", 0.5, 0.1449, 0.2509], ["As", "2a", 0, 0.3653, 0.8092]], "relaxed_in": "r²SCAN", "starting_structure": "a calculated one from the Alexandria database"}, "values": {"band_gap_eV": 0.0}, "ground_state": {"method": "r²SCAN", "program": "dft", "energy_above_hull_meV_per_atom": 92, "band_gap_eV": 0.0, "magnetic_order": "none"}, "run_times": {"this_property": ["HSE06 single point with band energies (10 atoms, 108 k-points, bands at 7 k-points): 75 s on 16 vCPUs (Intel Xeon)."]}}